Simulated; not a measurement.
{"formula": "Cu2Ag2Au3", "space_group": "Cmmm", "property": "optical response and colour of a metal", "method": {"name": "r²SCAN", "program": "dft", "known_error": "In our tests on 21 metals, its reflectance near 633 nm missed the measured one by 4 percentage points in the median, but by 19 to 28 in copper, TiN and AuAl₂, and in an earlier test by 38 in VN."}, "notes": ["The spectrum is that of independent particles, without local fields or spin–orbit coupling. The free electrons' damping isn't calculated, but taken as 0.1 eV. The transitions between bands are smeared by 0.1 eV, and their lifetimes, which would smooth peaks and dips, are left out.", "A reflectance is a flat surface's at normal incidence, and the colour is that of its mirror reflection in daylight. They and ε are means over polarisations. The film is free-standing and has that mean ε, and the sunlight is AM1.5G. The sphere is far smaller than the wavelength, and a value for a range is a mean over photon energy.", "r²SCAN puts the filled d bands of Cu, Ag and Au too high, so any transitions from them begin too low, in a true metal by some tenths of an eV.", "The lowest plasmon is taken as the first energy at which ε₁ rises through zero with an ε₂ under 2, or under 5 if that zero is sharp."], "values": {"unscreened_plasma_energy_of_free_electrons_eV": 7.96, "least_unscreened_plasma_energy_over_polarisations_eV": 7.2, "polarisation_of_plasmon_and_onset": "along a", "lowest_plasmon_eV": null, "interband_onset_eV": null, "reflectance_percent": {"450 nm": 55, "550 nm": 66, "633 nm": 75, "650 nm": 78}, "permittivity_at_633_nm": {"ε1": -11, "ε2": 7.4}, "interband_ε2": {"0.5 eV": 59, "0.75 eV": 27, "1 eV": 12, "1.25 eV": 6.1, "1.5 eV": 4.1, "2 eV": 6.9, "3 eV": 6.5, "5 eV": 4.2}, "plasmonic_quality_−ε1/ε2_at_633_nm": 1.5, "colour_CIELAB": {"L*": 86, "a*": 1, "b*": 11, "C*": 11}, "sunlight_absorbed_by_an_opaque_piece_percent": 21, "daylight_through_a_10_nm_film_percent": 42, "width_of_hyperbolic_range_eV": 0.0, "absorption_of_a_small_sphere_in_water_um2_per_um3": {"400 to 700 nm": 30, "700 to 1350 nm": 1.7}, "mean_interband_ε2_from_800_to_2500_nm": 18}, "structure": {"cell": {"a": 2.863, "b": 27.69, "c": 2.827}, "sites": [["Cu", "4i", 0, 0.0648, 0], ["Ag", "4i", 0, 0.2065, 0], ["Au", "2c", 0.5, 0, 0.5], ["Au", "4j", 0, 0.3708, 0.5]], "relaxed_in": "r²SCAN", "starting_structure": "a calculated one from the Alexandria database"}, "ground_state": {"method": "r²SCAN", "program": "dft", "energy_above_hull_meV_per_atom": 40, "magnetic_order": "none"}, "notes_on_the_results": {"notes": ["The free electrons' plasma energy is 7.96 eV (8.5 along a, 7.2 along b and 8.1 along c). The plasmon is given for light polarised along a, where the crystal conducts best. That polarisation's ε₁ first rises through zero at 7.35 eV, but with an ε₂ of 2.8 that is too damped to count as a plasmon. With such a loss a zero counts only if its width is under a fifth of its energy, and this one's width is more than that energy. That polarisation has no plasmon up to 24 eV.", "Up to 8 eV, the mean ε₂ of the transitions between bands has a local peak of 7.3 at 2.2 eV. For light polarised along a, the ε₂ of the transitions between bands is already over 1 at 0.3 eV, the lowest energy that is looked at, so no onset is given.", "At 633 nm, by axis, ε is −11 + 4.7i along a, −11 + 5.7i along b and −11 + 12i along c. Depending on the polarisation, it reflects 80% along a, 78% along b and 68% along c, a contrast of 13 points by the unrounded values.", "The absorption of a small sphere of it in water has no strong, clear peak between 0.5 and 5 eV, but rises to 89 μm² per μm³ by 5 eV. The sphere's plasmon needs ε₁ near −3.5 and a small ε₂.", "From 5.09 eV to 7.35 eV, ε₁ is negative for one polarisation and positive for another. But to count as hyperbolic it has to be larger in size than ε₂ in both, and no such range is 0.05 eV wide. Within that stretch it comes nearest at 6.57 eV, where ε is −0.41 + 3.4i along a, 0.45 + 3.7i along b and 0.02 + 3.2i along c."]}, "run_times": {"this_property": ["r²SCAN single point with independent-particle optics (7 atoms, 512 k-points, 128-point k-mesh for the optics, 105 bands, k·p interpolation between the k-points): 1.8 min on 4 vCPUs (AMD EPYC)."]}}